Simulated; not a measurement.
{"formula": "Cu2GeSe4", "space_group": "I-42m", "property": "orbital make-up of the electronic states", "method": {"name": "r²SCAN, with Löwdin's projections of the states", "program": "our DFT code", "known_error": "In our tests on 61 crystals, our DFT code and VASP agreed within 0.05 eV on a centre and 1 point on a share nine times in ten, but another choice of orbitals often changes a share by 10 to 60% of itself, and typically moves a centre by 0.1 eV, or by 0.3 for an early metal's d and 0.7 for a metal's p."}, "notes": ["Our DFT code projects the states on free atoms' orbitals, made orthogonal by Löwdin's method, and our own script averages over energy, so counts and shares are approximate.", "A shell's centre is the mean energy of the middle 80% of its filled states, over all its element's atoms, and its marks are the means around their 10% and 90% points. Its count includes its share of the bonds, so a formally empty shell has one too.", "Energies are from the Fermi level, and states are counted down to −12 eV, or −17 for Ge 4s, Ge 4p and Se 4p. A shell may have gaps between its marks, so its centre is a mean and needn't be a level. Weight in a distant band can pull a mark far out, and the centre too.", "Densities of states are of both spins, and are converged to about 5%, except beside narrow peaks and in dips. Those at the Fermi level are averaged over about 0.1 eV, so beside a steep edge they take in its tail.", "The rest of the states lies in shells that aren't named, such as most elements' outer s, or in no orbital, as between the atoms. Most metals' empty p shells aren't projected on, so their neighbours' counts and shares take in part of that weight.", "These states are calculated without spin–orbit coupling, which would split Se 4p."], "values": {"filled_shells": {"Cu 3d": {"electrons_per_atom": 9.6, "centre_eV": -2.52, "lower_mark_eV": -3.8, "upper_mark_eV": -1.0}, "Ge 4s": {"electrons_per_atom": 1.3, "centre_eV": -9.59, "lower_mark_eV": -14.3, "upper_mark_eV": -6.0}, "Ge 4p": {"electrons_per_atom": 2.3, "centre_eV": null, "lower_mark_eV": null, "upper_mark_eV": -1.7}, "Se 4p": {"electrons_per_atom": 4.5, "centre_eV": -2.95, "lower_mark_eV": -5.5, "upper_mark_eV": -0.5}}, "states_at_the_fermi_level_per_eV_per_atom": 0.8, "mean_states_per_eV_per_atom_in_ranges_from_the_fermi_level": {"−1.5 to 0 eV": 0.82, "−0.3 to 0 eV": 0.76, "0 to 0.3 eV": 0.74, "0 to 1.5 eV": 0.19}, "shares_at_the_fermi_level_percent": {"Se 4p": 69, "Cu 3d": 26, "Ge 4p": 1, "the rest": 3}, "states_at_the_fermi_level_per_eV_per_atom_of_its_element": {"Cu 3d": 0.74, "Ge 4s": 0.014, "Ge 4p": 0.063, "Se 4p": 0.97}}, "structure": {"cell": {"a": 5.496, "c": 10.462}, "sites": [["Cu", "4d", 0, 0.5, 0.25], ["Ge", "2a", 0, 0, 0], ["Se", "8i", 0.2401, 0.2401, 0.3784]], "relaxed_in": "r²SCAN", "starting_structure": "a calculated one from the Materials Project"}, "ground_state": {"method": "r²SCAN", "program": "our DFT code", "energy_above_hull_meV_per_atom": 67, "magnetic_order": "none"}, "notes_on_the_results": {"notes": ["Part of Ge 4p lies far down, among the s bands, which pull its lower mark down to −13.3 eV, and can pull its centre too, which comes out at −5.64 eV, so neither is given as a value.", "Within 1.5 eV of the Fermi level the density of states, per eV and atom and averaged over about 0.1 eV, is highest (1.03) at −1.45 eV. Within 1.5 eV of the Fermi level it is lowest (0.000) at +1.20 eV."]}, "run_times": {"this_property": ["Our DFT code, r²SCAN single point with density of states (7 atoms, 7×7×7 k-mesh, 14×14×14 k-mesh for the density of states): 25 s on 16 vCPUs (AMD EPYC)."]}}